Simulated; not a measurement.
{"formula": "Ba4BiAsO", "space_group": "Cmcm", "property": "refractive index and optical absorption", "method": {"name": "r²SCAN with spin–orbit coupling, by independent particles, with the shift that would give HSE06's gap without the coupling, and without excitons, local fields or phonons", "program": "dft", "known_error": "In our tests it missed 15 measured gaps of compounds of Tl, Pb or Bi by 0.4 eV on average, mostly too low, and eight refractive indices were 4% too high."}, "notes": ["Each transition is smeared by 0.1 eV, which limits how well an onset is placed.", "The remaining notes are on the crystal's structure and ground state.", "The ground state's two gaps alone don't show whether spin–orbit coupling has inverted the bands.", "Without spin–orbit coupling, the gap in r²SCAN+rVV10 of a compound of Pb, Bi or Po can be far wider than the real one, as it is in PbTe and Bi₂Te₃.", "With spin–orbit coupling a gap in r²SCAN+rVV10 is usually too narrow, unless the bands are inverted, so it needn't be nearer the real one than the gap without."], "structure": {"cell": {"a": 7.333, "b": 18.042, "c": 7.379}, "sites": [["Ba", "4c", 0, 0.0649, 0.25], ["Ba", "4c", 0, 0.4143, 0.25], ["Ba", "8d", 0.25, 0.25, 0], ["Bi", "4c", 0, 0.6089, 0.25], ["As", "4c", 0, 0.8825, 0.25], ["O", "4c", 0, 0.2635, 0.25]], "relaxed_in": "r²SCAN+rVV10", "starting_structure": "a calculated one from the Alexandria database"}, "values": {"refractive_index_at_long_wavelengths": 2.92, "electronic_permittivity": 8.54, "refractive_index_at_589_nm": 3.36, "refractive_index_at_589_nm_by_polarisation": {"along a": 3.24, "along b": 3.59, "along c": 3.24}, "birefringence_at_long_wavelengths": 0.106, "birefringence_at_589_nm": 0.355, "abbe_number": null, "onset_of_direct_absorption_at_1_per_μm_eV": 0.93, "onset_above_band_gap_eV": 0.15, "onset_of_direct_absorption_at_10_per_μm_eV": 1.86, "direct_absorption_at_589_nm_per_μm": 18, "efficiency_of_an_ideal_solar_cell_0.5_μm_thick_by_direct_absorption_percent": 22.9}, "ground_state": {"method": "r²SCAN+rVV10", "program": "dft", "energy_above_hull_meV_per_atom": 19, "magnetic_order": "none"}, "notes_on_the_results": {"notes": ["Every transition is moved up by 0.22 eV, which without the coupling would make the least direct gap 1.15 eV, as in HSE06. The coupling narrows r²SCAN's least direct gap by 0.35 eV, to 0.58 eV, which the shift makes 0.80 eV. It narrows r²SCAN's band gap by 0.36 eV, and the same change turns the 1.14 eV in HSE06 into 0.78 eV.", "Some polarisation reaches 1 per μm at 0.85 eV, and at 1.33 eV all of them do, a spread of 0.48 eV. By axis, it is first reached at 0.85 eV along a, 1.33 eV along b and 0.85 eV along c.", "Up to 8 eV, the mean ε₂, smoothed by 0.1 eV, has peaks of 8.4 at 2.7 eV and 8.1 at 3.7 eV.", "Light of 589 nm lies above the direct gap, so the index there is the real part of a complex one, which we haven't tested and which can change fast with the wavelength. The mean index doesn't rise from 656 nm to 486, where it is 3.40 and 3.27, so it has no Abbe number.", "Sunlight (AM1.5G) offers 55.9 mA/cm² above the band gap of 0.78 eV, of which a film 500 nm thick on a mirror, with no reflection at its front, absorbs 50.3. With only the radiative loss of a perfect absorber with that gap, a film's efficiency would be 22.9%.", "Without the coupling, by the same functional and shift, absorption would reach 1 per μm at 1.19 eV, which is 0.05 eV above its band gap of 1.14 eV; the spread between polarisations would be 0.52 eV; at 589 nm the absorption would be 11 per μm and the index 3.51; a film's efficiency would be 31.0%.", "The remaining notes are on the crystal's structure and ground state.", "The crystal lies 19 meV per atom above another structure of this formula, one from OQMD in space group I4mm."]}, "run_times": {"this_property": ["r²SCAN single point, 2 runs (14 atoms): 13 s (3×3×3 k-mesh) and 28 s (72 k-points) on 4 vCPUs (AMD EPYC).", "r²SCAN single point with band energies (14 atoms, 72 k-points, bands at 76 k-points): 18 s on 16 vCPUs (AMD EPYC).", "r²SCAN single point with band energies, 3 runs (14 atoms, 72 k-points): from 26 s (bands at 5 k-points) to 29 s (bands at 9 k-points) on 4 vCPUs (AMD EPYC), summing to 82 s.", "HSE06 single point with band energies (14 atoms, 36 k-points, bands at 2 k-points): 27 s on 32 vCPUs (AMD EPYC).", "r²SCAN+SOC single point with band energies (14 atoms, 36 k-points, with a search for the band edges over many further k-points): 26 s on 16 vCPUs (AMD EPYC).", "r²SCAN+SOC ground state and band symmetries (14 atoms, 4×4×4 k-mesh): 2.2 min on 16 vCPUs (AMD EPYC).", "r²SCAN+SOC single point with independent-particle optics (14 atoms, 162 k-points, 1,296-point k-mesh for the optics, 400 bands): 20 min on 16 vCPUs (AMD EPYC).", "r²SCAN single point with independent-particle optics (14 atoms, 162 k-points, 1,296-point k-mesh for the optics, 200 bands): 2.3 min on 16 vCPUs (AMD EPYC).", "r²SCAN single point with independent-particle optics (14 atoms, 72 k-points, 200 bands, k·p interpolation between the k-points): 2.3 min on 4 vCPUs (AMD EPYC).", "Together these used 7.2 vCPU-hours."]}}